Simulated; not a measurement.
{"material": "amorphous SiO₂/largely crystalline HfO₂ with an oxide layer of 50% Ba and 50% Tl", "family": "dipole layers between amorphous silica and largely crystalline hafnia", "design": {"dopant": "Tl", "codopant": "Ba", "share": 50}, "added_cations_1e14_per_cm2": {"Ba": 3.63, "Tl": 3.63}, "method": "Learned potentials made this structure. NEP89 quenched the two films, and PET-MAD relaxed them, and then, with every mass set to 25 u, melted the middle of the stack at 5000 K, held it at 3200 K for 4.5 ps, cooled it to 1400 K in 9 ps and then to 100 K, and relaxed it. r²SCAN at 500 eV (PAW, Γ point, dipole correction) then relaxed it for up to 12 steps, towards 0.12 eV/Å. Atoms tagged 0 stayed where the potentials put them, and those tagged 2 moved as one body. The undoped stacks' and crystalline oxides' values were calculated beforehand in the DFT code, with the same PAW files. A threshold shift is the vacuum step of a blank, which is the same stack with a layer of HfO₂, less this stack's.", "check_against_measurements": "This method missed its check: for six elements, differences between mean shifts were 0.32 V off, where 0.25 was allowed and predicting no change gives 0.44. That supports a large change's direction, and not its size. The other quantities are unchecked. No measured shift was compared for Ba. No measured shift was compared for Tl.", "limits": "There is no silicon channel, gate metal or fixed charge, and the layer was put at the interface by hand. The potentials have no explicit long-range electrostatics. PET-MAD's energies favour large dipoles more than r²SCAN's do, so it probably exaggerates differences between layers. The slab's free faces can set its gap. The melt's height is fixed by an assumed volume for each oxide, which the added thickness mostly repeats.", "note": "This is one small glass. Its step scatters from glass to glass by 0.6 to 1.2 V, depending on the layer, so only the mean of many is a prediction. A state's shares are as the DFT code divides it among the atoms, and another division would give other shares.", "zero_of_the_shifts": "The blank only adds HfO₂ to HfO₂, which should shift nothing, yet its vacuum step lies 0.26 ± 0.05 V from that of the stack with no layer, for an unknown cause. So the zero of these shifts is unsure by about that much, and those from the blank were mostly more negative than the measured ones.", "threshold_shift_of_all_cells_V": {"mean": -1.198, "standard_error": 0.087, "cells": 123, "mean_from_the_stack_with_no_layer": -0.944}, "r2SCAN": {"vacuum_step_hafnia_less_silica_eV": -0.999, "slab_gap_eV": 3.422, "highest_filled_state_shares": {"O": 0.53, "Si": 0.01, "Hf": 0.02, "Tl": 0.42, "Ba": 0.02}, "lowest_empty_state_shares": {"O": 0.41, "Si": 0.01, "Hf": 0.29, "Tl": 0.23, "Ba": 0.07}, "threshold_shift_V": -0.384, "largest_force_left_eV_per_angstrom": 0.172, "dopants": {"Ba": {"effective_coordination_number": 5.22, "oxygen_bond_angstrom": 2.708, "share_of_its_oxygens_on_Si": 0.67, "share_of_its_oxygens_on_Hf": 0.33}, "Tl": {"effective_coordination_number": 3.99, "oxygen_bond_angstrom": 2.635, "share_of_its_oxygens_on_Si": 0.33, "share_of_its_oxygens_on_Hf": 0.67}}, "Si_O_Si_bridges": 46, "oxygens_on_one_Si": 5, "O_O_bonds": 0}, "structure_from_the_learned_potentials": {"cell_angstrom": [10.5, 10.5, 30.0], "elements": "O O O O O O O O Si O Si O O O Si O Si O O Si O Si O O Si Si Si O O O Si O O O Si O Si O O O Si O O O O O O O O Si Si Si Si O Si O O O O Si O O Si O Si O Si O O O Si Si Hf O O Hf Hf O O O O Hf O O O O O Hf O Hf O O O O Hf O O Hf O Hf O Hf O O O O O O Hf O O O O Hf Hf Hf O Hf O O Hf O O O Hf O Hf O O O Hf Hf O O Hf O Hf O O O Hf O Hf O Tl O O Tl O Ba Tl Tl O Ba O Ba Ba O", "tags": "00101010110110110010100000011110010101010110100010100010111100111010101121212222121221211112112121121212221122221211212211212212212211211112121111111111111111", "positions_angstrom": [[5.346, 7.885, 5.813], [6.791, 5.822, 6.214], [7.622, 10.357, 10.835], [0.037, 2.566, 7.029], [5.811, 6.453, 12.418], [3.437, 4.273, 8.448], [9.607, 5.167, 13.227], [1.665, 0.792, 6.061], [3.146, 9.506, 10.674], [7.737, 2.332, 10.598], [1.586, 2.216, 6.823], [7.09, 4.761, 10.039], [10.425, 9.277, 11.109], [2.336, 8.826, 7.56], [8.139, 0.945, 9.756], [2.002, 3.335, 10.556], [7.77, 0.373, 6.662], [4.191, 5.452, 6.19], [5.284, 3.165, 11.369], [1.474, 7.513, 8.036], [5.868, 1.067, 12.451], [8.383, 5.905, 6.483], [7.542, 0.557, 8.258], [5.347, 9.317, 8.01], [9.937, 8.491, 6.273], [5.214, 8.133, 9.124], [2.143, 9.734, 6.198], [1.517, 3.482, 13.251], [6.706, 8.907, 12.724], [3.781, 8.315, 9.804], [0.442, 0.261, 10.64], [5.153, 6.782, 8.209], [8.458, 3.424, 8.349], [3.33, 1.846, 12.368], [2.932, 2.97, 9.263], [4.356, 10.403, 11.118], [5.375, 6.476, 6.612], [8.168, 0.518, 13.49], [8.534, 5.994, 8.108], [2.341, 8.582, 11.809], [9.028, 3.075, 6.851], [7.209, 4.151, 12.632], [9.608, 5.054, 10.417], [8.937, 9.77, 6.363], [0.437, 6.809, 11.943], [9.098, 7.178, 5.737], [3.725, 9.862, 5.758], [1.899, 6.135, 7.256], [9.787, 0.872, 9.678], [8.52, 4.809, 9.219], [6.8, 7.584, 11.752], [2.922, 4.879, 7.017], [5.168, 9.394, 6.381], [10.449, 7.977, 7.728], [7.134, 10.495, 12.408], [0.84, 8.941, 5.494], [6.343, 7.96, 10.248], [1.912, 10.384, 10.017], [0.727, 1.376, 11.822], [1.903, 2.572, 12.02], [6.382, 10.398, 5.948], [2.355, 1.893, 8.21], [0.975, 8.029, 11.064], [4.092, 1.957, 9.795], [6.789, 3.585, 11.124], [8.192, 1.866, 6.154], [4.62, 1.577, 11.323], [2.261, 3.598, 6.226], [1.388, 7.37, 9.645], [8.988, 4.465, 5.999], [9.542, 5.913, 11.846], [6.281, 5.272, 13.521], [3.945, 2.374, 24.08], [9.082, 0.811, 19.876], [2.656, 4.127, 24.45], [9.982, 7.803, 17.988], [1.279, 4.126, 22.981], [0.157, 9.376, 22.684], [7.937, 5.869, 22.49], [7.931, 9.371, 22.489], [3.693, 7.393, 15.644], [3.941, 9.374, 24.081], [5.425, 0.359, 16.387], [5.41, 5.875, 22.683], [5.095, 7.624, 24.502], [2.818, 5.89, 18.255], [2.683, 9.374, 22.498], [0.335, 0.046, 19.158], [1.445, 0.476, 20.892], [9.674, 5.466, 20.561], [5.711, 5.394, 18.321], [7.901, 7.623, 24.442], [10.046, 9.817, 17.447], [4.222, 8.947, 18.254], [1.278, 7.627, 22.982], [6.947, 9.766, 18.522], [2.65, 0.624, 24.452], [5.191, 0.268, 18.315], [3.929, 0.34, 20.128], [3.947, 5.874, 24.078], [6.387, 4.144, 20.716], [6.53, 4.126, 22.976], [3.621, 3.914, 20.212], [10.342, 7.627, 24.506], [5.097, 4.125, 24.503], [2.653, 7.627, 24.454], [1.118, 4.38, 20.897], [0.285, 6.138, 19.094], [9.19, 9.374, 24.073], [2.687, 5.878, 22.497], [0.159, 2.377, 22.684], [5.406, 9.376, 22.686], [1.298, 1.796, 18.724], [9.192, 2.375, 24.074], [2.77, 7.637, 17.322], [2.701, 1.967, 20.125], [5.093, 0.626, 24.505], [5.178, 3.602, 18.986], [7.9, 0.627, 24.438], [10.34, 0.625, 24.502], [3.136, 8.922, 20.329], [4.007, 2.135, 18.3], [7.903, 4.128, 24.451], [6.629, 7.949, 20.889], [6.523, 0.626, 22.973], [7.934, 2.383, 22.49], [7.831, 9.5, 20.299], [0.162, 5.877, 22.689], [10.344, 4.124, 24.504], [6.616, 2.209, 18.743], [1.276, 0.626, 22.98], [9.191, 5.873, 24.076], [0.92, 7.414, 16.628], [9.625, 8.758, 19.824], [6.526, 7.626, 22.972], [1.644, 7.55, 20.937], [2.462, 5.788, 20.247], [6.71, 0.631, 20.93], [8.113, 6.257, 19.6], [2.685, 2.372, 22.498], [6.204, 6.171, 20.112], [5.407, 2.376, 22.685], [7.852, 2.293, 20.351], [9.165, 3.712, 20.007], [7.954, 4.972, 16.731], [4.163, 7.093, 20.332], [4.949, 4.56, 14.073], [8.264, 0.787, 16.721], [8.468, 7.285, 16.892], [9.466, 2.745, 13.639], [0.98, 4.147, 17.489], [9.493, 7.663, 14.563], [8.315, 6.999, 11.709], [4.763, 2.076, 14.644], [1.76, 9.014, 18.813], [6.099, 8.208, 15.96], [2.829, 6.02, 13.625], [7.114, 6.014, 14.672]]}, "structure_after_r2SCAN": {"cell_angstrom": [10.5, 10.5, 30.0], "elements": "O O O O O O O O Si O Si O O O Si O Si O O Si O Si O O Si Si Si O O O Si O O O Si O Si O O O Si O O O O O O O O Si Si Si Si O Si O O O O Si O O Si O Si O Si O O O Si Si Hf O O Hf Hf O O O O Hf O O O O O Hf O Hf O O O O Hf O O Hf O Hf O Hf O O O O O O Hf O O O O Hf Hf Hf O Hf O O Hf O O O Hf O Hf O O O Hf Hf O O Hf O Hf O O O Hf O Hf O Tl O O Tl O Ba Tl Tl O Ba O Ba Ba O", "tags": "00101010110110110010100000011110010101010110100010100010111100111010101121212222121221211112112121121212221122221211212211212212212211211112121111111111111111", "positions_angstrom": [[5.346, 7.885, 5.813], [6.791, 5.822, 6.214], [7.633, 10.349, 10.826], [0.037, 2.566, 7.029], [5.72, 6.383, 12.259], [3.437, 4.273, 8.448], [9.604, 5.124, 13.234], [1.665, 0.792, 6.061], [3.142, 9.49, 10.641], [7.769, 2.329, 10.601], [1.586, 2.216, 6.823], [7.061, 4.743, 9.981], [10.402, 9.26, 10.989], [2.336, 8.826, 7.56], [8.139, 0.935, 9.748], [1.991, 3.329, 10.548], [7.77, 0.373, 6.662], [4.191, 5.452, 6.19], [5.272, 3.133, 11.306], [1.474, 7.513, 8.036], [5.873, 1.052, 12.424], [8.383, 5.905, 6.483], [7.542, 0.557, 8.258], [5.347, 9.317, 8.01], [9.937, 8.491, 6.273], [5.214, 8.133, 9.124], [2.143, 9.734, 6.198], [1.476, 3.363, 13.243], [6.588, 8.856, 12.648], [3.782, 8.268, 9.813], [0.453, 0.232, 10.531], [5.153, 6.782, 8.209], [8.458, 3.424, 8.349], [3.306, 1.781, 12.312], [2.932, 2.97, 9.263], [4.367, 10.374, 11.067], [5.375, 6.476, 6.612], [8.162, 0.278, 13.485], [8.534, 5.994, 8.108], [2.296, 8.598, 11.775], [9.028, 3.075, 6.851], [7.156, 4.151, 12.566], [9.568, 5.052, 10.452], [8.937, 9.77, 6.363], [0.382, 6.839, 11.943], [9.098, 7.178, 5.737], [3.725, 9.862, 5.758], [1.899, 6.135, 7.256], [9.783, 0.873, 9.613], [8.52, 4.809, 9.219], [6.745, 7.526, 11.702], [2.922, 4.879, 7.017], [5.168, 9.394, 6.381], [10.449, 7.977, 7.728], [7.069, 10.43, 12.376], [0.84, 8.941, 5.494], [6.387, 7.959, 10.188], [1.922, 10.346, 9.929], [0.737, 1.313, 11.737], [1.897, 2.521, 11.981], [6.382, 10.398, 5.948], [2.355, 1.893, 8.21], [0.945, 8.01, 11.023], [4.075, 1.929, 9.775], [6.764, 3.574, 11.07], [8.192, 1.866, 6.154], [4.627, 1.549, 11.309], [2.261, 3.598, 6.226], [1.39, 7.32, 9.636], [8.988, 4.465, 5.999], [9.497, 5.924, 11.894], [6.136, 5.222, 13.408], [4.248, 2.518, 23.379], [9.397, 0.973, 19.168], [2.96, 4.271, 23.749], [10.477, 7.962, 17.268], [1.583, 4.27, 22.279], [0.461, 9.52, 21.982], [8.241, 6.013, 21.788], [8.235, 9.515, 21.788], [4.148, 7.692, 15.092], [4.245, 9.518, 23.38], [5.677, 0.548, 15.921], [5.714, 6.019, 21.981], [5.399, 7.768, 23.8], [3.2, 6.023, 17.584], [2.987, 9.518, 21.796], [0.66, 0.242, 18.428], [1.728, 0.639, 20.185], [10.032, 5.612, 19.826], [6.016, 5.586, 17.711], [8.205, 7.767, 23.74], [10.478, 10.009, 16.666], [4.618, 9.124, 17.791], [1.582, 7.771, 22.281], [7.338, 9.906, 17.832], [2.954, 0.768, 23.75], [5.57, 0.459, 17.841], [4.216, 0.565, 19.53], [4.251, 6.018, 23.377], [6.721, 4.277, 20.034], [6.834, 4.27, 22.274], [3.974, 4.082, 19.585], [10.646, 7.771, 23.804], [5.401, 4.269, 23.801], [2.957, 7.771, 23.752], [1.458, 4.496, 20.192], [0.641, 6.245, 18.342], [9.494, 9.518, 23.372], [2.991, 6.022, 21.795], [0.463, 2.52, 21.983], [5.71, 9.52, 21.984], [1.606, 1.992, 18.018], [9.496, 2.519, 23.372], [3.257, 7.829, 16.759], [2.978, 2.182, 19.462], [5.397, 0.769, 23.803], [5.487, 3.8, 18.315], [8.204, 0.771, 23.737], [10.644, 0.769, 23.801], [3.44, 9.104, 19.686], [4.286, 2.327, 17.644], [8.207, 4.272, 23.75], [6.953, 8.124, 20.188], [6.827, 0.77, 22.271], [8.237, 2.527, 21.788], [8.202, 9.635, 19.608], [0.466, 6.021, 21.988], [10.648, 4.268, 23.803], [6.898, 2.358, 18.093], [1.58, 0.77, 22.279], [9.495, 6.017, 23.374], [1.452, 7.601, 15.917], [9.992, 8.942, 19.059], [6.83, 7.77, 22.271], [1.933, 7.693, 20.228], [2.828, 5.934, 19.568], [7.014, 0.753, 20.203], [8.472, 6.438, 18.921], [2.989, 2.516, 21.797], [6.578, 6.319, 19.454], [5.711, 2.52, 21.983], [8.175, 2.452, 19.67], [9.475, 3.866, 19.306], [8.713, 5.217, 15.759], [4.459, 7.256, 19.7], [4.79, 4.518, 13.917], [8.427, 1.086, 16.21], [9.045, 7.54, 16.057], [9.372, 2.678, 13.261], [1.344, 4.293, 16.747], [10.307, 9.112, 14.208], [8.272, 6.99, 11.738], [4.179, 2.194, 14.778], [2.108, 9.204, 18.12], [6.589, 8.43, 15.447], [2.786, 6.175, 13.54], [6.964, 5.994, 14.52]]}, "run_times": ["melt and quench of 2 cells with the learned potential PET-MAD, 64 runs (158 atoms): 1,939 to 5,186 s each on 4 vCPUs (AMD EPYC, Intel Xeon).", "r²SCAN relaxation, 123 runs (158 atoms): 122 to 1,612 s each on 16 vCPUs (AMD EPYC, Intel Xeon).", "HSE06 single point, 4 runs (158 atoms): 371 to 1,193 s each on 16 vCPUs (AMD EPYC, Intel Xeon)."]}